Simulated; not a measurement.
{"formula": "Pd8GaAl2", "space_group": "C2/m", "property": "relaxed structure and formation energy", "method": {"name": "r²SCAN", "program": "dft", "known_error": "On alloys and other crystals with few anions or none in our tests, it missed measured formation enthalpies by 0.05 eV per atom and volumes by 1.5% on average. Its competing phases and elements may have used any of our builds. Put on one zero, their energies agreed within 0.13 meV per atom in nine of ten, but about one magnetic run in fifty ended in another state."}, "notes": ["A learned potential took the relaxation's first steps, and DFT finished it. No distortion of lower symmetry was looked for, except any that an order of spins or orbitals brings, so the crystal may be unstable against one.", "The hull is built from a list of measured and predicted phases of these elements, in the same method. Most of those were relaxed by a learned potential and then loosely by DFT, which in a few left the potential's cell as it was.", "In our tests the cohesive energies of 22 transition metals missed by 0.4 eV per atom on average, and a compound carries its elements' errors in proportion.", "The states at the Fermi level are averaged over about 0.1 eV.", "A label such as Pd1 counts that element's sites, in the structure's order.", "The formation energy is relative to fcc Pd (ferromagnetic in r²SCAN, unlike the real metal; the moments lower that metal by about 10 meV per Pd atom), α-Ga and fcc Al.", "Our list of phases has no other structure of this formula, so none was compared."], "values": {"formation_energy_eV_per_atom": -0.618, "energy_above_hull_meV_per_atom": 33, "cohesive_energy_eV_per_atom": 4.51, "band_gap_eV": 0.0, "states_at_fermi_level_per_eV_per_atom": 0.34, "unenhanced_sommerfeld_coefficient_mJ_per_K2_per_mol_of_atoms": 0.81, "density_g_per_cm3": 10.06, "volume_Å3_per_atom": 14.63, "magnetic_order": "none", "dimensions_of_bonding": 3, "is_polar": false, "nearest_neighbours_Å": {"Pd–Al": 2.47, "Pd–Ga": 2.49}, "neighbours": {"Pd1": "3 Al (2 at 2.60 and 1 at 2.89 Å), 8 Pd at 2.73 to 2.98 Å and 1 Ga at 2.74 Å", "Pd2": "3 Al (1 at 2.47 and 2 at 2.77 Å), 1 Ga at 2.49 Å and 8 Pd at 2.71 to 2.87 Å [cuboctahedron]", "Pd3": "3 Al (1 at 2.49 and 2 at 2.62 Å), 7 Pd at 2.71 to 2.95 Å and 2 Ga at 3.05 Å", "Pd4": "1 Al at 2.56 Å, 2 Ga at 2.69 Å and 9 Pd at 2.77 to 2.98 Å [cuboctahedron]", "Ga": "12 Pd at 2.49 to 3.05 Å [cuboctahedron]", "Al": "10 Pd at 2.47 to 2.89 Å"}, "shortest_distances_of_other_pairs_Å": {"Al–Al": 3.26, "Ga–Al": 3.86}, "lowest_mixture_of_other_formulas": [{"formula": "Pd13Al5", "space_group": "C2/m", "share_of_atoms": 0.627, "formation_energy_eV_per_atom": -0.714, "structure_is_by_analogy": true}, {"formula": "Pd13Ga5", "space_group": "C2/m", "share_of_atoms": 0.327, "formation_energy_eV_per_atom": -0.558, "structure_is_from": "the Materials Project"}, {"formula": "Pd5Al", "space_group": "Pnma", "share_of_atoms": 0.045, "formation_energy_eV_per_atom": -0.463, "structure_is_from": "the Materials Project"}], "energy_above_that_mixture_meV_per_atom": 33}, "structure": {"cell": {"a": 13.607, "b": 4.095, "c": 6.057, "beta": 107.49}, "sites": [["Pd", "4i", 0.1019, 0, 0.4641], ["Pd", "4i", 0.1727, 0, 0.9361], ["Pd", "4i", 0.3351, 0, 0.7658], ["Pd", "4i", 0.4642, 0, 0.2532], ["Ga", "2a", 0, 0, 0], ["Al", "4i", 0.2904, 0, 0.336]], "relaxed_in": "r²SCAN", "before_relaxation": {"source": "a calculated one from the Alexandria database", "space_group": "C2/m", "cell": {"a": 13.763, "b": 4.131, "c": 6.123, "beta": 107.91}, "sites": [["Pd", "4i", 0.1016, 0, 0.4652], ["Pd", "4i", 0.1727, 0, 0.9381], ["Pd", "4i", 0.3325, 0, 0.7609], ["Pd", "4i", 0.4654, 0, 0.2507], ["Ga", "2a", 0, 0, 0], ["Al", "4i", 0.2932, 0, 0.3334]]}}, "notes_on_the_results": {"notes": ["No lower state came from starting with parallel spins."]}, "run_times": {"relaxation_and_ground_state": ["The learned potential PET-MAD, first guess at the structure, which DFT may not use (11 atoms): 14 s on 4 vCPUs (AMD EPYC).", "r²SCAN single point, 2 runs (11 atoms): 12 s (200 k-points, light settings) and 27 s (72 k-points, spin-polarised) on 4 vCPUs.", "r²SCAN single point, 3 runs (11 atoms): from 6 s to 11 s (both of those: 200 k-points, spin-polarised, light settings) on 16 vCPUs (AMD EPYC), summing to 27 s.", "r²SCAN relaxation (11 atoms, 243 k-points, 6 steps): 14 s on 16 vCPUs (Intel Xeon).", "r²SCAN single point with band energies (11 atoms, 315 k-points, bands at 404 k-points): 14 s on 16 vCPUs (AMD EPYC).", "Together these used 18 vCPU-minutes."]}}